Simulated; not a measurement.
{"formula": "Bi3SiO7", "space_group": "P6_3", "property": "magnetic ground state among collinear orders", "method": {"name": "r²SCAN", "program": "dft", "known_error": "On oxides and halides that come out as metals without a U in our tests, it told rightly whether a magnet has a net moment or is an antiferromagnet in 25 of 44, and gave moments to 32 of 38 that have no magnetic order. Its competing phases and elements may have used any of our builds. Put on one zero, their energies agreed within 0.13 meV per atom in nine of ten, but about one magnetic run in fifty ended in another state."}, "notes": ["The moments are spins alone, and a site's is that within a sphere whose radius is about 0.4 of its atom's shortest bond.", "A label such as O1 counts that element's sites, in the structure's order.", "The values with spin–orbit coupling rest on a further run, with no atom moved and the spins started along c. All the others leave it out.", "Without a U, r²SCAN can turn an insulating oxide or halide with moments into a metal.", "r²SCAN can give a metal moments that are too large, or that the real one lacks, and can choose the wrong order."], "caution": "Some of these results are doubtful; see the notes after them.", "values": {"magnetic_order": "ferromagnetic", "kind_of_order_is_decided_in_this_method": false, "net_moment_μB_per_formula_unit": 1.0, "magnetisation_T": 0.076, "site_moments_μB": {"Bi": 0.03, "O1": 0.07, "O2": 0.15, "O3": 0.08}, "spin_polarisation_at_fermi_level_percent": -71, "whole_band_gap_of_the_insulating_spin_eV": 3.76, "with_spin_orbit": {"net_spin_moment_μB_per_formula_unit": 0.99}, "without_it_on_the_same_k_points": {"net_spin_moment_μB_per_formula_unit": 1.0}, "list_of_orders": [{"order": "parallel spins", "energy_meV_per_magnetic_atom": 0}, {"order": "no moments", "energy_meV_per_magnetic_atom": 5.8}]}, "structure": {"cell": {"a": 8.126, "c": 5.351}, "sites": [["Bi", "6c", 0.0973, 0.3429, 0], ["Si", "2b", "1/3", "2/3", 0.5251], ["O", "2b", "1/3", "2/3", 0.2198], ["O", "6c", 0.0841, 0.2425, 0.3739], ["O", "6c", 0.1205, 0.5891, 0.6467]], "relaxed_in": "r²SCAN", "starting_structure": "a calculated one from the Materials Project"}, "ground_state": {"method": "r²SCAN", "program": "dft", "energy_above_hull_meV_per_atom": 105}, "notes_on_the_results": {"notes": ["By their coarse meshes of k-points, the list's energies can be several meV off.", "The polarisation is averaged over about 0.1 eV, and is negative since it favours the minority spin.", "The magnetic order is undecided, since a rougher run with opposed spins, which are slight within the atomic spheres, ended near or below parallel spins and wasn't followed up. The values are for the lowest of the other states.", "No state is clearly lower than this one, of those found from seven collinear starts. The list's distances and energies, per magnetic atom, are from rougher runs with fewer k-points, on the structure relaxed from parallel spins. With the full k-points, and relaxed only where that promised a gain, the best other state lies 5.5 meV per magnetic atom higher. One rougher run, whose opposed spins are slight within the atomic spheres, ended 3.0 meV per magnetic atom above parallel spins, and isn't counted among the other states. So parallel spins may lead by less or not at all. The atoms that count as magnetic here are 6/7 of the O.", "The ground state's Fermi level lies about 0.3 eV below a gap of about 3.4 eV, with 2 holes between them for every 22 atoms. It is a half-metal, with its gap in the majority spin. The polarisation's average reaches an edge of that gap, so the polarisation isn't a half-metal's 100% in the other spin, and the crystal may only be near one.", "By the formula's charges, its Bi has a partly filled s shell, so in the real crystal those ions may split into two valences, and have no moments. In our tests the lowest forms of BaBiO₃, SrBiO₃ and BiO₂ had two Bi sites and no moments."]}}